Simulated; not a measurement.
{"material": "amorphous Zn₀.₉Si₀.₁O₁.₁ on GaN", "family": "amorphous insulators on GaN and silicon carbide", "design": {"channel": "GaN", "host": "Zn", "guest": "Si", "share": 0.1, "nitrogen": 0}, "what": "one cell of amorphous Zn₀.₉Si₀.₁O₁.₁", "formula": "Zn58O72Si7", "method": "Quenched from the melt with the learned potential PET-MAD, which also gave the vibrations, and relaxed with its cell in r²SCAN (our DFT code). The gap with vibrations is from one snapshot, so its difference from the gap at rest is noisy. A gap is at Γ. It passes over one filled level for every 20 anions, and up to as many empty ones that are spread over fewer than ten atoms. The optical permittivity is from r²SCAN in VASP.", "check_against_measurements": {"summary": "Barriers for holes were compared with 18 photoemission values from three groups, mostly of simple oxides on GaN. A change of insulator within one group's values was 0.63 eV off, against 1.03 eV for predicting no change, but among the metal oxides alone it was hardly better than predicting no change. Barriers for electrons failed the same check (1.6 eV off, no better than no change), and oxynitrides, the interface's own dipole and the other properties are unchecked.", "properties": {"barrier for holes": {"bar": "missed, with an error in a change of 0.63 eV, where 0.5 was allowed and predicting no change gives 1.03", "least_change_taken_as_resolved": "0.65 eV"}}, "failed": {"barrier for electrons": "an error in a change of 1.63 eV, against a bar of 0.50 and 1.60 for predicting no change"}}, "known_limit": "Against 12 measured cases on GaN and SiC, ten of this method's conduction edges were within about 0.8 eV, as often high as low. MgO's was about 3 eV too low, and that of an oxide of Al and Ti 1.5 eV too high. So a change in the barrier for electrons between insulators was no better than predicting none.", "caveats": ["By our own rule, a cell is partly crystallised if its cations' strongest Bragg peak is over half a perfect crystal's. Glassy ones have 0.15 to 0.4 of it, and some lie between.", "The hybrid's gaps of these glasses can miss those of real films by about 2 eV either way. Silica's is 9.9 eV against a measured 8.9 (Afanas'ev and Stesmans, 2000), and MgO's barriers on GaN are 2.3 eV for holes and 0.1 for electrons, against a measured 1.2 and 2.8 (Supardan and colleagues, 2019)."], "quench_ps": 15.0, "partly_crystallised": false, "density_g_cm3": 4.607, "optical_permittivity_zz": 3.445, "gap_ev": {"r2scan": 1.636, "hse06": 2.872, "dielectric_dependent_pbe0": 3.995, "dielectric_dependent_pbe0_with_vibrations": 3.79}, "cations": {"Si": {"anions_around": 4.0, "median_bond_angstrom": 1.636}, "Zn": {"anions_around": 3.828, "median_bond_angstrom": 1.97}}, "largest_force_left_ev_angstrom": 0.046, "structure_from_learned_potential": {"lattice_angstrom": [[12.365, 0.0, 0.0], [0.0, 12.365, 0.0], [0.0, 0.0, 12.365]], "sites_fractional": [["Zn", 0.2001, 0.0779, 0.6777], ["Zn", 0.5822, 0.1762, 0.2528], ["Si", 0.4402, 0.4463, 0.7833], ["O", 0.4933, 0.5643, 0.7549], ["Zn", 0.1731, 0.4423, 0.8551], ["Si", 0.5508, 0.1039, 0.553], ["Zn", 0.6332, 0.7777, 0.4218], ["O", 0.6746, 0.7049, 0.8777], ["O", 0.8374, 0.7222, 0.4654], ["O", 0.1848, 0.2975, 0.8188], ["Zn", 0.4384, 0.0856, 0.0534], ["O", 0.1877, 0.425, 0.5096], ["O", 0.9754, 0.958, 0.8365], ["O", 0.3833, 0.6962, 0.899], ["Zn", 0.2313, 0.8825, 0.555], ["Zn", 0.5369, 0.3396, 0.5092], ["O", 0.2797, 0.5982, 0.643], ["Zn", 0.1221, 0.4175, 0.0992], ["Zn", 0.9251, 0.6773, 0.5859], ["O", 0.6487, 0.4193, 0.5697], ["Zn", 0.8069, 0.1758, 0.5699], ["Si", 0.9099, 0.5825, 0.1262], ["O", 0.7282, 0.8997, 0.4484], ["Zn", 0.8504, 0.9278, 0.9262], ["O", 0.2986, 0.6075, 0.3906], ["Zn", 0.5162, 0.8029, 0.6222], ["Zn", 0.6832, 0.077, 0.9616], ["Si", 0.4924, 0.6046, 0.1191], ["O", 0.812, 0.8412, 0.0462], ["Zn", 0.0756, 0.9757, 0.9473], ["O", 0.0462, 0.2692, 0.4427], ["O", 0.5334, 0.0831, 0.9272], ["O", 0.2042, 0.2785, 0.0914], ["O", 0.8406, 0.026, 0.6173], ["Zn", 0.3338, 0.2567, 0.1942], ["O", 0.1268, 0.7275, 0.8197], ["O", 0.2522, 0.9593, 0.4169], ["O", 0.1374, 0.12, 0.9686], ["Zn", 0.2962, 0.6039, 0.9867], ["Zn", 0.5414, 0.625, 0.8947], ["O", 0.3826, 0.4058, 0.1822], ["Zn", 0.4111, 0.4007, 0.0256], ["O", 0.3863, 0.3888, 0.6785], ["Zn", 0.354, 0.2383, 0.6889], ["O", 0.0969, 0.8748, 0.0571], ["O", 0.8362, 0.2898, 0.4696], ["Zn", 0.7965, 0.9767, 0.1707], ["Zn", 0.3003, 0.5338, 0.2527], ["O", 0.0603, 0.1551, 0.6931], ["O", 0.3499, 0.4584, 0.8804], ["Zn", 0.5454, 0.2448, 0.9063], ["Zn", 0.4617, 0.029, 0.7924], ["O", 0.328, 0.1117, 0.7789], ["O", 0.4702, 0.8717, 0.7974], ["O", 0.4682, 0.2071, 0.5645], ["Zn", 0.3575, 0.6663, 0.7494], ["Zn", 0.9135, 0.4724, 0.7185], ["Zn", 0.1659, 0.3448, 0.3728], ["O", 0.6657, 0.1463, 0.5046], ["Si", 0.1316, 0.1675, 0.0963], ["Zn", 0.9766, 0.027, 0.6877], ["Zn", 0.7202, 0.0501, 0.7209], ["O", 0.4459, 0.1483, 0.1913], ["Zn", 0.7617, 0.6992, 0.7415], ["O", 0.6624, 0.8112, 0.6697], ["O", 0.7195, 0.9668, 0.8494], ["O", 0.3615, 0.6245, 0.1309], ["Si", 0.9527, 0.3503, 0.4846], ["O", 0.9358, 0.6263, 0.2507], ["O", 0.5401, 0.5607, 0.2338], ["Zn", 0.7264, 0.7147, 0.0294], ["O", 0.7042, 0.2394, 0.9278], ["O", 0.9097, 0.8991, 0.2401], ["Zn", 0.6712, 0.0267, 0.3905], ["Si", 0.7954, 0.2712, 0.8375], ["O", 0.7677, 0.2051, 0.7268], ["Zn", 0.1745, 0.5851, 0.4823], ["Zn", 0.022, 0.4936, 0.2802], ["O", 0.6975, 0.7527, 0.2759], ["O", 0.1293, 0.936, 0.6558], ["O", 0.517, 0.5245, 0.0169], ["Zn", 0.2265, 0.9371, 0.1023], ["O", 0.5449, 0.3701, 0.8134], ["O", 0.7236, 0.5223, 0.3836], ["O", 0.5579, 0.6757, 0.5134], ["O", 0.9657, 0.6678, 0.0422], ["Zn", 0.9009, 0.182, 0.0379], ["Zn", 0.0511, 0.2236, 0.8298], ["Zn", 0.0371, 0.8294, 0.7487], ["O", 0.4794, 0.8122, 0.3427], ["O", 0.8152, 0.0587, 0.0368], ["O", 0.8049, 0.578, 0.6509], ["O", 0.262, 0.2238, 0.3335], ["Zn", 0.3316, 0.4729, 0.5529], ["Zn", 0.6948, 0.5968, 0.2482], ["O", 0.5672, 0.0522, 0.6727], ["O", 0.5977, 0.3079, 0.3346], ["Zn", 0.2195, 0.0755, 0.3295], ["Zn", 0.4923, 0.4185, 0.2958], ["Zn", 0.8357, 0.8219, 0.3449], ["Zn", 0.7932, 0.8721, 0.5884], ["O", 0.4115, 0.3942, 0.4376], ["O", 0.0441, 0.5203, 0.7959], ["Zn", 0.1192, 0.2896, 0.5971], ["Zn", 0.5598, 0.7988, 0.2167], ["Zn", 0.8645, 0.5918, 0.3923], ["O", 0.0123, 0.199, 0.1334], ["O", 0.1905, 0.0757, 0.173], ["O", 0.0741, 0.6643, 0.5622], ["Zn", 0.7208, 0.3692, 0.4078], ["O", 0.4066, 0.2499, 0.9825], ["Zn", 0.6236, 0.8492, 0.8219], ["O", 0.165, 0.5266, 0.9909], ["Zn", 0.2776, 0.207, 0.9059], ["Zn", 0.6779, 0.5738, 0.5364], ["O", 0.9742, 0.3705, 0.6135], ["Zn", 0.4018, 0.924, 0.4164], ["Zn", 0.3977, 0.8457, 0.9339], ["Zn", 0.6677, 0.4106, 0.7183], ["O", 0.7955, 0.3993, 0.8045], ["O", 0.9127, 0.2422, 0.8931], ["Zn", 0.3407, 0.247, 0.4634], ["O", 0.7781, 0.5866, 0.1106], ["O", 0.5558, 0.7186, 0.0856], ["Zn", 0.0558, 0.6328, 0.9214], ["O", 0.377, 0.8179, 0.5528], ["Zn", 0.1313, 0.6202, 0.7015], ["O", 0.1647, 0.4506, 0.2531], ["Zn", 0.4133, 0.695, 0.4401], ["O", 0.9522, 0.4622, 0.4146], ["O", 0.8911, 0.792, 0.6931], ["O", 0.9676, 0.4633, 0.1239], ["O", 0.2467, 0.1983, 0.5801], ["O", 0.6802, 0.057, 0.242], ["O", 0.3631, 0.9459, 0.0394], ["O", 0.5112, 0.024, 0.4578], ["Zn", 0.9604, 0.8172, 0.1164]]}, "structure_after_r2scan": {"lattice_angstrom": [[12.431, -0.088, 0.428], [-0.088, 12.476, 0.139], [0.428, 0.139, 11.965]], "sites_fractional": [["Zn", 0.2074, 0.0826, 0.6833], ["Zn", 0.5736, 0.1437, 0.2519], ["Si", 0.4595, 0.4477, 0.7796], ["O", 0.5036, 0.566, 0.7343], ["Zn", 0.2039, 0.47, 0.8206], ["Si", 0.5581, 0.0954, 0.5542], ["Zn", 0.6742, 0.7537, 0.4652], ["O", 0.6668, 0.7165, 0.8714], ["O", 0.8274, 0.6915, 0.4638], ["O", 0.1954, 0.3148, 0.8323], ["Zn", 0.4344, 0.0558, 0.0702], ["O", 0.1916, 0.414, 0.5015], ["O", 0.9693, 0.9632, 0.8334], ["O", 0.3839, 0.7018, 0.8741], ["Zn", 0.2473, 0.8844, 0.5684], ["Zn", 0.521, 0.3282, 0.565], ["O", 0.2707, 0.557, 0.6779], ["Zn", 0.1266, 0.4255, 0.0883], ["Zn", 0.9226, 0.6687, 0.5812], ["O", 0.649, 0.4066, 0.5719], ["Zn", 0.8049, 0.176, 0.5635], ["Si", 0.9031, 0.5803, 0.1183], ["O", 0.7628, 0.8877, 0.4481], ["Zn", 0.8417, 0.9311, 0.9257], ["O", 0.3061, 0.5946, 0.4078], ["Zn", 0.5076, 0.8499, 0.6231], ["Zn", 0.676, 0.0784, 0.975], ["Si", 0.4929, 0.6236, 0.1228], ["O", 0.8067, 0.8336, 0.0452], ["Zn", 0.0727, 0.9879, 0.9361], ["O", 0.0416, 0.2697, 0.4338], ["O", 0.5289, 0.0927, 0.9416], ["O", 0.1934, 0.2783, 0.0949], ["O", 0.8457, 0.0367, 0.6217], ["Zn", 0.3475, 0.2519, 0.1795], ["O", 0.1243, 0.7383, 0.8047], ["O", 0.272, 0.9797, 0.4352], ["O", 0.1228, 0.1285, 0.9745], ["Zn", 0.304, 0.6115, 0.9831], ["Zn", 0.5346, 0.6348, 0.8756], ["O", 0.3873, 0.404, 0.1902], ["Zn", 0.4241, 0.4203, 0.0295], ["O", 0.4086, 0.3802, 0.6784], ["Zn", 0.3063, 0.2663, 0.715], ["O", 0.0949, 0.8759, 0.0372], ["O", 0.8314, 0.2922, 0.4615], ["Zn", 0.7881, 0.9461, 0.1692], ["Zn", 0.3105, 0.5315, 0.2593], ["O", 0.0701, 0.1659, 0.7069], ["O", 0.3671, 0.4596, 0.882], ["Zn", 0.5487, 0.2554, 0.9197], ["Zn", 0.4561, 0.0555, 0.8031], ["O", 0.32, 0.1269, 0.7985], ["O", 0.4724, 0.9004, 0.7864], ["O", 0.4735, 0.187, 0.5276], ["Zn", 0.3687, 0.6718, 0.71], ["Zn", 0.9272, 0.4705, 0.729], ["Zn", 0.1659, 0.343, 0.356], ["O", 0.6741, 0.1243, 0.4853], ["Si", 0.1173, 0.1688, 0.1079], ["Zn", 0.9761, 0.0501, 0.6924], ["Zn", 0.7215, 0.0683, 0.7355], ["O", 0.4286, 0.1127, 0.2142], ["Zn", 0.7553, 0.6998, 0.7316], ["O", 0.6588, 0.8143, 0.6549], ["O", 0.7121, 0.9701, 0.8566], ["O", 0.3605, 0.6329, 0.1307], ["Si", 0.9477, 0.3494, 0.4808], ["O", 0.9175, 0.6226, 0.248], ["O", 0.5293, 0.5647, 0.237], ["Zn", 0.7158, 0.7122, 0.0246], ["O", 0.7035, 0.2368, 0.9399], ["O", 0.9143, 0.8889, 0.2309], ["Zn", 0.6884, 0.9983, 0.3901], ["Si", 0.8005, 0.274, 0.8469], ["O", 0.7817, 0.2125, 0.7306], ["Zn", 0.1563, 0.5612, 0.472], ["Zn", 0.0234, 0.5108, 0.272], ["O", 0.6996, 0.7461, 0.2895], ["O", 0.1357, 0.9471, 0.6588], ["O", 0.5226, 0.5479, 0.0145], ["Zn", 0.2086, 0.9415, 0.1016], ["O", 0.5628, 0.3801, 0.8173], ["O", 0.7011, 0.4921, 0.3625], ["O", 0.5473, 0.6679, 0.4985], ["O", 0.9657, 0.6679, 0.0334], ["Zn", 0.8925, 0.176, 0.0538], ["Zn", 0.0597, 0.2387, 0.8465], ["Zn", 0.0311, 0.8382, 0.7436], ["O", 0.4511, 0.8212, 0.3263], ["O", 0.8038, 0.0548, 0.0486], ["O", 0.8121, 0.5685, 0.6738], ["O", 0.2693, 0.231, 0.3292], ["Zn", 0.331, 0.4792, 0.54], ["Zn", 0.6833, 0.5994, 0.2426], ["O", 0.5759, 0.0911, 0.6869], ["O", 0.6055, 0.2846, 0.2919], ["Zn", 0.2352, 0.0813, 0.3292], ["Zn", 0.5064, 0.4073, 0.2904], ["Zn", 0.8512, 0.7909, 0.335], ["Zn", 0.806, 0.8873, 0.5971], ["O", 0.4373, 0.3961, 0.4464], ["O", 0.0535, 0.5227, 0.7895], ["Zn", 0.1125, 0.2835, 0.587], ["Zn", 0.5809, 0.8238, 0.2364], ["Zn", 0.8345, 0.5586, 0.3939], ["O", 0.9974, 0.1939, 0.1534], ["O", 0.1795, 0.0759, 0.1794], ["O", 0.073, 0.6626, 0.5451], ["Zn", 0.7063, 0.3361, 0.3904], ["O", 0.4089, 0.263, 0.0095], ["Zn", 0.6191, 0.8572, 0.8151], ["O", 0.1745, 0.5344, 0.9773], ["Zn", 0.2796, 0.2273, 0.9338], ["Zn", 0.6057, 0.5338, 0.4986], ["O", 0.9661, 0.3634, 0.6128], ["Zn", 0.4155, 0.9481, 0.3933], ["Zn", 0.3825, 0.8465, 0.9155], ["Zn", 0.7025, 0.4432, 0.7126], ["O", 0.8043, 0.4009, 0.8194], ["O", 0.9127, 0.2405, 0.9041], ["Zn", 0.3498, 0.2539, 0.4572], ["O", 0.7741, 0.5828, 0.1002], ["O", 0.5618, 0.7357, 0.099], ["Zn", 0.0635, 0.6311, 0.9116], ["O", 0.3656, 0.7872, 0.5896], ["Zn", 0.1316, 0.635, 0.687], ["O", 0.1648, 0.4638, 0.2473], ["Zn", 0.413, 0.7046, 0.4313], ["O", 0.9542, 0.4656, 0.4154], ["O", 0.8925, 0.792, 0.6842], ["O", 0.9684, 0.4669, 0.1187], ["O", 0.2516, 0.2078, 0.5831], ["O", 0.6434, 0.9989, 0.2413], ["O", 0.3477, 0.9371, 0.0323], ["O", 0.5194, 0.9782, 0.5095], ["Zn", 0.9603, 0.8113, 0.1]]}, "run_times": ["r²SCAN and HSE06 on the channel's crystal in our DFT code (4 atoms): 11 s on 16 vCPUs (Intel Xeon).", "melt, quench and vibrations of the glass with PET-MAD, 6 runs (137 atoms): 2,350 to 3,089 s each on 4 vCPUs (AMD EPYC).", "r²SCAN relaxation of the glass in our DFT code, 6 runs (137 atoms): 147 to 1,502 s each on 16 vCPUs (AMD EPYC, Intel Xeon).", "levels of the glass in our DFT code, once with HSE06 and twice with dielectric-dependent PBE0, 6 runs (137 atoms): 474 to 1,198 s each on 16 vCPUs (AMD EPYC, Intel Xeon).", "melt and quench of the insulator on the channel with PET-MAD, 10 runs (322 atoms): 1,281 to 2,316 s each on 16 vCPUs (AMD EPYC).", "r²SCAN relaxation of the stack in our DFT code, 10 runs (412 atoms): 392 to 889 s each on 16 vCPUs (AMD EPYC, Intel Xeon)."]}